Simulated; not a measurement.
{"formula": "Al5C3N", "space_group": "P6_3/mmc", "property": "second-order optical susceptibility", "method": {"name": "the symmetry of the structure as r²SCAN relaxed it, within 0.03 Å", "program": "dft", "known_error": "It is exact for that structure, but the relaxation can lose a weak distortion, and can't find one that the starting structure's symmetry forbids."}, "notes": ["The remaining notes are on the crystal's structure and ground state.", "A measured crystal that otherwise matches it is reported with a distortion to a lower symmetry, which the calculated one lacks.", "The gap in r²SCAN is typically 20 to 30% too narrow, by our tests."], "values": {"powder_d_pm_per_V": 0.0, "largest_d_with_pump_and_harmonic_polarised_alike_pm_per_V": 0.0}, "structure": {"cell": {"a": 3.328, "c": 20.804}, "sites": [["Al", "2c", "1/3", "2/3", 0.25], ["Al", "4e", 0, 0, 0.1541], ["Al", "4f", "1/3", "2/3", 0.0479], ["C", "2a", 0, 0, 0], ["C", "4f", "1/3", "2/3", 0.1401], ["N", "2b", 0, 0, 0.25]], "relaxed_in": "r²SCAN", "starting_structure": "a measured one from the Crystallography Open Database"}, "ground_state": {"method": "r²SCAN", "program": "dft", "energy_above_hull_meV_per_atom": 46, "magnetic_order": "none"}, "notes_on_the_results": {"notes": ["It is zero, since the crystal has an inversion centre.", "The remaining notes are on the crystal's structure and ground state.", "The crystal's relaxation began in space group P6_3mc with 18 atoms in the primitive cell, and ended within 0.03 Å of the higher symmetry of space group P6_3/mmc."]}}